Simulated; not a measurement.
{"formula": "La2Ag2Ti3O10", "space_group": "I4/mmm", "property": "elastic stiffness", "method": {"name": "r²SCAN, from the stresses under strains of about 1% with the atoms relaxed, at 0 K", "program": "dft", "known_error": "In our tests of r²SCAN on semiconductors and insulators without moments, the bulk modulus was typically 6% from the measured one (167 crystals), and the shear modulus 4%, mostly too high (57)."}, "notes": ["The constants are the independent ones, in Voigt's notation, with x along a and y in the plane of a and b.", "The remaining notes are on the crystal's structure and ground state.", "r²SCAN puts Cu's and Ag's filled d levels too high, so such a compound's gap is typically 0.8 to 1.5 eV too narrow, and can close."], "structure": {"cell": {"a": 3.837, "c": 28.823}, "sites": [["Ag", "4e", 0, 0, 0.2869], ["La", "4e", 0, 0, 0.4253], ["Ti", "2a", 0, 0, 0], ["Ti", "4e", 0, 0, 0.1474], ["O", "4c", 0, 0.5, 0], ["O", "4e", 0, 0, 0.067], ["O", "4e", 0, 0, 0.2081], ["O", "8g", 0, 0.5, 0.1322]], "relaxed_in": "r²SCAN", "starting_structure": "a measured one from the Crystallography Open Database"}, "values": {"bulk_modulus_GPa": null, "shear_modulus_GPa": null, "young_modulus_GPa": null, "poisson_ratio": null, "elastically_stable": false, "elastic_constants_GPa": {"C11": 287, "C12": 82.7, "C13": 103, "C33": 154, "C44": -5.7, "C66": 88.0}, "density_g_per_cm3": 6.24}, "ground_state": {"method": "r²SCAN", "program": "dft", "energy_above_hull_meV_per_atom": 38, "magnetic_order": "none"}, "notes_on_the_results": {"notes": ["The crystal is mechanically unstable, and has no moduli: the strain ε₄ lowers its energy."]}, "run_times": {"this_property": ["r²SCAN relaxation in a fixed cell for the elastic constants, 4 runs (17 atoms, 81 k-points): from 15 s (6 steps) to 51 s (8 steps) on 16 vCPUs, summing to 2.0 min.", "r²SCAN relaxation in a fixed cell for the elastic constants (17 atoms, 81 k-points, 2 steps): 12 s on 4 vCPUs (AMD EPYC).", "Together these used 33 vCPU-minutes."]}}